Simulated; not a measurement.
{"series": "added HF (1 for each (1×1) cell), on bare (100) faces of the class: group IV", "what_changes": "the material, and with it the slab's cell and thickness", "about": "These values are gathered from the members' own records, and the series may have further members that aren't given here. A pair of members is compared in the methods that have both. The methods disagree on it if two put it in opposite orders, each by more than any stated margin, and it's otherwise too close to tell if one is within that margin. Signs are counted likewise. A percentage is null where the mean size is within the margin. Agreement between methods doesn't show that they're right.", "quantities": [{"quantity": "the mean energy of HF(g) → HF(surface, split or whole), in eV", "methods_and_checks": ["r²SCAN+rVV10, on the lowest structures that a search on learned potentials and DFT's relaxations found. A mean or a change counts from the starting surface. RPBE, rev-vdW-DF2 and HSE06 are single points on the r²SCAN+rVV10 structures and lattice, and of those only rev-vdW-DF2 has dispersion. The cell keeps the untreated lattice, so a modified layer can be strained. Energies have no zero-point, thermal or spin–orbit terms, and none is a barrier. Against measurements, r²SCAN+rVV10 overbound atoms on metals by a mean 12% of their bonds (28% for halogens), where RPBE erred by 5%, and its shifts of levels were off by 38%. Both missed our marks. No binding energy was checked on a semiconductor."], "members": [{"member": "bare Ge(100), with buckled dimers (p(2×2)), at 6.3 per nm²", "note": "Back bonds broken in the cell: 1. Added atoms that lie beneath a neighbour, other than H on N, O or a halogen: 0. Still whole: 3 of the 8 HF.", "r²SCAN+rVV10": -1.17, "RPBE": -0.64, "rev-vdW-DF2": -0.9, "HSE06": -0.94}, {"member": "bare Si(100), with buckled dimers (p(2×2)), at 6.8 per nm²", "note": "Back bonds broken in the cell: 6. Added atoms that lie beneath a neighbour: 0. Atoms other than H, N, O, S and halogens that lie over 1.2 Å from the starting places that they best match: 2 Si (up to 4.7 Å; 2 lifted by over 1.5 Å, and at most 2.6). Still whole: 0 of the 8 HF. New bonds among the surface's own atoms: 2 Si–Si.", "r²SCAN+rVV10": -2.4, "RPBE": -1.9, "rev-vdW-DF2": -2.16, "HSE06": -2.2}, {"member": "bare Si₀.₅Ge₀.₅(100), with buckled dimers (p(2×2)), at 6.5 per nm²", "note": "Back bonds broken in the cell: 7. Added atoms that lie beneath a neighbour: 0. Atoms other than H, N, O, S and halogens that lie over 1.2 Å from the starting places that they best match: 1 Ge (up to 4.1 Å) and 2 Si (up to 5.9 Å; 2 lifted by over 1.5 Å, and at most 3.3). Still whole: 0 of the 8 HF. New bonds among the surface's own atoms: 2 Ge–Ge and 1 Ge–Si.", "r²SCAN+rVV10": -2.21, "RPBE": -1.66, "rev-vdW-DF2": -1.91, "HSE06": -2.0}, {"member": "bare diamond(100), with symmetric dimers (2×1), at 15.8 per nm²", "note": "The added atoms lie on the surface, and break none of its back bonds. Still whole: 8 of the 16 HF.", "r²SCAN+rVV10": -1.86, "RPBE": -1.41, "rev-vdW-DF2": -1.71, "HSE06": -1.72}], "agreement": {"margin": 0.03, "all methods": {"on_each_member's_sign": {"agree": 4, "disagree": 0}, "on_each_pair's_order": {"agree": 6, "disagree": 0}}, "RPBE against r²SCAN+rVV10": {"on_each_member's_sign": {"agree": 4, "disagree": 0}, "on_each_pair's_order": {"agree": 6, "disagree": 0}, "mean_difference": 0.508, "mean_absolute_difference_as_percent_of_the_mean_size": 26.6, "mean_absolute_difference_in_changes_between_members_as_percent_of_their_mean_size": 8.2}, "rev-vdW-DF2 against r²SCAN+rVV10": {"on_each_member's_sign": {"agree": 4, "disagree": 0}, "on_each_pair's_order": {"agree": 6, "disagree": 0}, "mean_difference": 0.24, "mean_absolute_difference_as_percent_of_the_mean_size": 12.6, "mean_absolute_difference_in_changes_between_members_as_percent_of_their_mean_size": 11.9}, "HSE06 against r²SCAN+rVV10": {"on_each_member's_sign": {"agree": 4, "disagree": 0}, "on_each_pair's_order": {"agree": 6, "disagree": 0}, "mean_difference": 0.195, "mean_absolute_difference_as_percent_of_the_mean_size": 10.2, "mean_absolute_difference_in_changes_between_members_as_percent_of_their_mean_size": 6.9}}}, {"quantity": "the rise of the vacuum level over the slab's inside, in eV", "methods_and_checks": [{"for": ["bare Ge(100), with buckled dimers (p(2×2)), at 6.3 per nm²", "bare Si(100), with buckled dimers (p(2×2)), at 6.8 per nm²", "bare Si₀.₅Ge₀.₅(100), with buckled dimers (p(2×2)), at 6.5 per nm²"], "about": "r²SCAN+rVV10, on the lowest structures that a search on learned potentials and DFT's relaxations found. A mean or a change counts from the starting surface. RPBE, rev-vdW-DF2 and HSE06 are single points on the r²SCAN+rVV10 structures and lattice, and of those only rev-vdW-DF2 has dispersion. The cell keeps the untreated lattice, so a modified layer can be strained. Energies have no zero-point, thermal or spin–orbit terms, and none is a barrier. Against measurements, r²SCAN+rVV10 overbound atoms on metals by a mean 12% of their bonds (28% for halogens), where RPBE erred by 5%, and its shifts of levels were off by 38%. Both missed our marks. No binding energy was checked on a semiconductor. A rebuilt layer's shift of levels depends on the structure that its search ended in, which all the methods share. In 76 such layers a second search moved it by a mean 22% (0.24 eV) in r²SCAN+rVV10, and by up to 2 eV, with a change of sign. It moved 78 plain overlayers' shifts by a mean 4%, and seven of those by 0.05 to 0.5 eV."}, {"for": ["bare diamond(100), with symmetric dimers (2×1), at 15.8 per nm²"], "about": "r²SCAN+rVV10, on the lowest structures that a search on learned potentials and DFT's relaxations found. A mean or a change counts from the starting surface. RPBE, rev-vdW-DF2 and HSE06 are single points on the r²SCAN+rVV10 structures and lattice, and of those only rev-vdW-DF2 has dispersion. The cell keeps the untreated lattice, so a modified layer can be strained. Energies have no zero-point, thermal or spin–orbit terms, and none is a barrier. Against measurements, r²SCAN+rVV10 overbound atoms on metals by a mean 12% of their bonds (28% for halogens), where RPBE erred by 5%, and its shifts of levels were off by 38%. Both missed our marks. No binding energy was checked on a semiconductor."}], "members": [{"member": "bare Ge(100), with buckled dimers (p(2×2)), at 6.3 per nm²", "r²SCAN+rVV10": 0.82, "RPBE": 0.89, "rev-vdW-DF2": 0.93, "HSE06": 0.93}, {"member": "bare Si(100), with buckled dimers (p(2×2)), at 6.8 per nm²", "r²SCAN+rVV10": 0.56, "RPBE": 0.6, "rev-vdW-DF2": 0.64, "HSE06": 0.65}, {"member": "bare Si₀.₅Ge₀.₅(100), with buckled dimers (p(2×2)), at 6.5 per nm²", "r²SCAN+rVV10": 0.53, "RPBE": 0.62, "rev-vdW-DF2": 0.64, "HSE06": 0.65}, {"member": "bare diamond(100), with symmetric dimers (2×1), at 15.8 per nm²", "r²SCAN+rVV10": 0.13, "RPBE": 0.07, "rev-vdW-DF2": 0.03, "HSE06": 0.21}], "agreement": {"margin": 0.03, "all methods": {"on_each_member's_sign": {"agree": 3, "disagree": 0, "too_close_to_tell": 1}, "on_each_pair's_order": {"agree": 5, "disagree": 0, "too_close_to_tell": 1}}, "RPBE against r²SCAN+rVV10": {"on_each_member's_sign": {"agree": 4, "disagree": 0}, "on_each_pair's_order": {"agree": 5, "disagree": 0, "too_close_to_tell": 1}, "mean_difference": 0.035, "mean_absolute_difference_as_percent_of_the_mean_size": 12.7, "mean_absolute_difference_in_changes_between_members_as_percent_of_their_mean_size": 22.9}, "rev-vdW-DF2 against r²SCAN+rVV10": {"on_each_member's_sign": {"agree": 3, "disagree": 0, "too_close_to_tell": 1}, "on_each_pair's_order": {"agree": 5, "disagree": 0, "too_close_to_tell": 1}, "mean_difference": 0.05, "mean_absolute_difference_as_percent_of_the_mean_size": 19.6, "mean_absolute_difference_in_changes_between_members_as_percent_of_their_mean_size": 31.4}, "HSE06 against r²SCAN+rVV10": {"on_each_member's_sign": {"agree": 4, "disagree": 0}, "on_each_pair's_order": {"agree": 5, "disagree": 0, "too_close_to_tell": 1}, "mean_difference": 0.1, "mean_absolute_difference_as_percent_of_the_mean_size": 19.6, "mean_absolute_difference_in_changes_between_members_as_percent_of_their_mean_size": 6.7}}}]}